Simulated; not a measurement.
{"formula": "Ba5(BO3)3(CN)", "space_group": "C222_1", "property": "electronic permittivity and Born charges", "method": {"name": "HSE06 perturbation theory, with the ions held, on the structure from r²SCAN", "program": "dft", "known_error": "In our tests of HSE06 on 19 crystals without moments, the electronic permittivity was typically 2% from the measured one, and at worst 35% too low."}, "notes": ["The indices and the reflectance, at normal incidence, hold well below the gap and above the vibrations, and the polarisability is by Clausius and Mossotti's relation. A single permittivity is a mean over directions, and the single index and the reflectance follow from the mean electronic permittivity. The principal indices are listed lowest first, and the birefringence is their spread.", "Tensors have x along a and y in the plane of a and b, and a Born tensor is that of the atom at its site's listed position, with a row for each direction of the field. An element's sites are numbered in the structure's order.", "The structure's stability wasn't tested in HSE06.", "The remaining notes are on the crystal's structure and ground state.", "The gap in r²SCAN is typically 20 to 30% too narrow, by our tests."], "structure": {"cell": {"a": 10.475, "b": 14.746, "c": 8.013}, "sites": [["Ba", "4a", 0.2412, 0, 0], ["Ba", "4b", 0, 0.3609, 0.25], ["Ba", "4b", 0, 0.6449, 0.25], ["Ba", "8c", 0.1361, 0.1282, 0.434], ["B", "4a", 0.6268, 0, 0], ["B", "8c", 0.1948, 0.2102, 0.0306], ["C", "4b", 0, 0.8835, 0.25], ["O", "4a", 0.494, 0, 0], ["O", "8c", 0.1209, 0.1484, 0.117], ["O", "8c", 0.1448, 0.2941, 0.9912], ["O", "8c", 0.1799, 0.3119, 0.488], ["O", "8c", 0.1909, 0.4984, 0.1511], ["N", "4b", 0, 0.9629, 0.25]], "relaxed_in": "r²SCAN", "starting_structure": "a calculated one from the Materials Project"}, "values": {"electronic_permittivity": 2.96, "refractive_index": 1.72, "principal_refractive_indices": [1.706, 1.725, 1.729], "birefringence": 0.024, "reflectance_below_the_gap": 0.07, "electronic_polarisability_Å3_per_formula_unit": 29.2, "electronic_permittivity_tensor": [[2.98, 0, 0], [0, 2.99, 0], [0, 0, 2.91]], "born_charges_e": [{"site": "Ba1", "mean": 2.7, "tensor": [[2.65, 0, 0], [0, 2.89, 0.26], [0, 0.31, 2.56]]}, {"site": "Ba2", "mean": 2.66, "tensor": [[2.49, 0, -0.08], [0, 2.56, 0], [-0.14, 0, 2.93]]}, {"site": "Ba3", "mean": 2.65, "tensor": [[2.51, 0, -0.28], [0, 2.48, 0], [-0.33, 0, 2.96]]}, {"site": "Ba4", "mean": 2.62, "tensor": [[2.87, -0.1, 0.12], [-0.04, 2.48, 0.01], [0.13, 0.02, 2.5]]}, {"site": "B1", "mean": 1.88, "tensor": [[2.51, 0, 0], [0, 0.58, 0.13], [0, -0.03, 2.56]]}, {"site": "B2", "mean": 2.02, "tensor": [[2.51, -0.34, -0.65], [-0.3, 2.61, -0.81], [-0.7, -0.89, 0.94]]}, {"site": "C", "mean": -0.41, "tensor": [[-0.55, 0, -0.15], [0, 0.02, 0], [-0.17, 0, -0.69]]}, {"site": "O1", "mean": -1.99, "tensor": [[-2.66, 0, 0], [0, -1.57, 0], [0, 0.04, -1.74]]}, {"site": "O2", "mean": -2.04, "tensor": [[-2.05, -0.18, 0.36], [-0.26, -2.05, 0.37], [0.39, 0.35, -2.03]]}, {"site": "O3", "mean": -2.01, "tensor": [[-2.05, 0.44, -0.02], [0.46, -2.43, 0.43], [-0.01, 0.44, -1.55]]}, {"site": "O4", "mean": -1.97, "tensor": [[-2.52, 0.33, -0.4], [0.26, -2.0, -0.05], [-0.41, -0.08, -1.39]]}, {"site": "O5", "mean": -1.92, "tensor": [[-1.89, -0.17, -0.31], [-0.17, -1.48, -0.04], [-0.3, 0.01, -2.4]]}, {"site": "N", "mean": -0.88, "tensor": [[-0.69, 0, -0.06], [0, -1.22, 0], [-0.04, 0, -0.74]]}]}, "ground_state": {"method": "r²SCAN", "program": "dft", "energy_above_hull_meV_per_atom": 20, "magnetic_order": "none"}, "run_times": {"this_property": ["HSE06 single point (38 atoms, 6 k-points): 39 s on 16 vCPUs (AMD EPYC).", "HSE06 DFPT permittivity and Born charges with their ground state (38 atoms, 6 k-points): 7.7 min on 32 vCPUs (AMD EPYC).", "Together these used 4.3 vCPU-hours."]}}